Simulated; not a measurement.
{"formula": "Gd3MnI3", "space_group": "P2_1/m", "property": "orbital make-up of the electronic states", "method": {"name": "r²SCAN+rVV10, with Löwdin's projections of the states", "program": "our DFT code", "known_error": "In our tests on 61 crystals, our DFT code and VASP agreed within 0.05 eV on a centre and 1 point on a share nine times in ten, but another choice of orbitals often changes a share by 10 to 60% of itself, and typically moves a centre by 0.1 eV, or by 0.3 for an early metal's d and 0.7 for a metal's p."}, "notes": ["Our DFT code projects the states on free atoms' orbitals, made orthogonal by Löwdin's method, and our own script averages over energy, so counts and shares are approximate.", "A shell's centre is the mean energy of the middle 80% of its filled states, over all its element's atoms, and its marks are the means around their 10% and 90% points. Its count includes its share of the bonds, so a formally empty shell has one too.", "r²SCAN puts Gd's filled 4f states about 3 eV too high, and its empty ones too low.", "Energies are from the Fermi level, and states are counted down to −12 eV, or −17 for Gd 5d and I 5p. A shell may have gaps between its marks, so its centre is a mean and needn't be a level. Weight in a distant band can pull a mark far out, and the centre too.", "Densities of states are of both spins, and are converged to about 5%, except beside narrow peaks and in dips. Those at the Fermi level are averaged over about 0.1 eV, so beside a steep edge they take in its tail.", "The rest of the states lies in shells that aren't named, such as most elements' outer s, or in no orbital, as between the atoms. Most metals' empty p shells aren't projected on, so their neighbours' counts and shares take in part of that weight.", "The d shell of Gd is wide enough to take in part of the neighbours' states, so its weight in the filled states and at the Fermi level can be too high.", "These states are calculated without spin–orbit coupling, which would split Gd 4f and I 5p.", "The remaining notes are on the crystal's structure and ground state.", "Without a U, r²SCAN+rVV10 can turn an insulating oxide or halide with moments into a metal.", "r²SCAN+rVV10 can give a metal moments that are too large, or that the real one lacks, and can choose the wrong order."], "caution": "The crystal's structure or ground state is in some doubt; see the notes after the results.", "structure": {"cell": {"a": 8.802, "b": 4.251, "c": 12.243, "beta": 95.32}, "sites": [["Gd", "2e", 0.0898, 0.25, 0.3198], ["Gd", "2e", 0.1648, 0.25, 0.857], ["Gd", "2e", 0.739, 0.25, 0.8949], ["Mn", "2e", 0.0293, 0.25, 0.0659], ["I", "2e", 0.1509, 0.25, 0.5993], ["I", "2e", 0.5578, 0.25, 0.1368], ["I", "2e", 0.6502, 0.25, 0.6341]], "relaxed_in": "r²SCAN+rVV10", "starting_structure": "a calculated one from the Open Quantum Materials Database"}, "values": {"filled_shells": {"Gd 5d": {"electrons_per_atom": 2.2, "centre_eV": -2.49, "lower_mark_eV": -7.1, "upper_mark_eV": -0.5}, "Gd 4f": {"electrons_per_atom": 7.0, "centre_eV": -6.13, "lower_mark_eV": -6.6, "upper_mark_eV": -5.8}, "Mn 3d": {"electrons_per_atom": 5.6, "centre_eV": -2.71, "lower_mark_eV": -3.5, "upper_mark_eV": -1.2}, "I 5p": {"electrons_per_atom": 5.2, "centre_eV": -4.78, "lower_mark_eV": -6.0, "upper_mark_eV": -3.7}}, "states_at_the_fermi_level_per_eV_per_atom": 0.29, "mean_states_per_eV_per_atom_in_ranges_from_the_fermi_level": {"−1.5 to 0 eV": 0.39, "−0.3 to 0 eV": 0.27, "0 to 0.3 eV": 0.45, "0 to 1.5 eV": 2.55}, "shares_at_the_fermi_level_percent": {"Gd 5d": 63, "Mn 3d": 7, "I 5p": 6, "Gd 4f": 5, "the rest": 19}, "states_at_the_fermi_level_per_eV_per_atom_of_its_element": {"Gd 5d": 0.43, "Gd 4f": 0.036, "Mn 3d": 0.15, "I 5p": 0.038}}, "ground_state": {"method": "r²SCAN+rVV10", "program": "our DFT code", "energy_above_hull_meV_per_atom": 0, "magnetic_order": "antiferromagnetic", "kind_of_order_is_decided_in_this_method": false}, "notes_on_the_results": {"notes": ["Within 1.5 eV of the Fermi level the density of states, per eV and atom and averaged over about 0.1 eV, is highest (4.93) at +1.45 eV. Within 1.5 eV of the Fermi level it is lowest (0.24) at −1.20 eV.", "The remaining notes are on the crystal's structure and ground state.", "The magnetic order is undecided, since the lowest states are too close to rank with confidence."]}, "run_times": {"this_property": ["Our DFT code, r²SCAN+rVV10 single point with density of states (28 atoms, 72 k-points, 400-point k-mesh for the density of states, spin-polarised): 19 min on 16 vCPUs (AMD EPYC)."]}}